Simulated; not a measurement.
{"series": "on Ge(100)-(2×1), with one H on each dimer atom: MCl₄ swaps Cl for the hydrogen of Ge–H", "what_changes": "the central atom M", "about": "These values are gathered from the members' own records, and the series may have further members that aren't given here. A pair of members is compared in the methods that have both. The methods disagree on it if two put it in opposite orders, each by more than any stated margin, and it's otherwise too close to tell if one is within that margin. Signs are counted likewise. A percentage is null where the mean size is within the margin. Agreement between methods doesn't show that they're right.", "quantities": [{"quantity": "the barrier from the lowest earlier minimum on the surface to the saddle, in eV", "methods_and_checks": [{"for": ["Hf", "Zr"], "about": "Plane-wave PAW DFT on slabs in the DFT code, with no zero-point terms. A learned potential proposed the structures, r²SCAN+rVV10 converged them, and any other method is a single point on those. This sort of step hasn't been checked against measurements. Where 17 of our saddles' energies from the gas were set against experiments, mostly for small molecules on silicon and metals, r²SCAN+rVV10 was off by 0.38 eV on average (70% of their mean size), and too low in 16. On the same structures the error was 0.30 eV (55%) in rev-vdW-DF2, 0.28 eV (51%) in RPBE. RPBE has no dispersion term, so can put a state that dispersion binds, as it does a large adsorbed molecule, far too high. The methods' agreement is therefore also counted without it."}, {"for": ["Si", "Ti"], "about": "Plane-wave PAW DFT on slabs in the DFT code, with no zero-point terms. A learned potential proposed the structures, r²SCAN+rVV10 converged them, and any other method is a single point on those. This sort of step hasn't been checked against measurements. Where 17 of our saddles' energies from the gas were set against experiments, mostly for small molecules on silicon and metals, r²SCAN+rVV10 was off by 0.38 eV on average (70% of their mean size), and too low in 16. On the same structures the error was 0.30 eV (55%) in rev-vdW-DF2, 0.28 eV (51%) in RPBE. RPBE has no dispersion term, so can put a state that dispersion binds, as it does a large adsorbed molecule, far too high. The methods' agreement is therefore also counted without it. A value “on a cluster” is a hybrid's on the slab, corrected to the named method on a cluster that is cut from it, and so isn't independent of that hybrid's."}], "members": [{"member": "Hf", "r²SCAN+rVV10": 1.24, "HSE06-D3(BJ)": 1.23, "rev-vdW-DF2": 1.1, "RPBE": 0.96, "ωB97M-V": 1.36}, {"member": "Si", "r²SCAN+rVV10": 1.5, "CCSD(T) on a cluster": 1.77, "HSE06-D3(BJ)": 1.43, "rev-vdW-DF2": 1.31, "RPBE": 1.71, "ωB97M-V": 1.68}, {"member": "Ti", "r²SCAN+rVV10": 1.12, "HSE06-D3(BJ)": 1.07, "rev-vdW-DF2": 1.01, "RPBE": 0.96, "ωB97M-V on a cluster": 1.15}, {"member": "Zr", "r²SCAN+rVV10": 1.22, "HSE06-D3(BJ)": 1.21, "rev-vdW-DF2": 1.1, "RPBE": 0.96, "ωB97M-V": 1.35}], "agreement": {"margin": 0.03, "all methods but RPBE and CCSD(T) on a cluster and ωB97M-V on a cluster": {"on_each_member's_sign": {"agree": 4, "disagree": 0}, "on_each_pair's_order": {"agree": 5, "disagree": 0, "too_close_to_tell": 1}}, "all methods": {"on_each_member's_sign": {"agree": 4, "disagree": 0}, "on_each_pair's_order": {"agree": 3, "disagree": 0, "too_close_to_tell": 3}}, "HSE06-D3(BJ) against r²SCAN+rVV10": {"on_each_member's_sign": {"agree": 4, "disagree": 0}, "on_each_pair's_order": {"agree": 5, "disagree": 0, "too_close_to_tell": 1}, "mean_difference": -0.035, "mean_absolute_difference_as_percent_of_the_mean_size": 2.8, "mean_absolute_difference_in_changes_between_members_as_percent_of_their_mean_size": 19.0}, "rev-vdW-DF2 against r²SCAN+rVV10": {"on_each_member's_sign": {"agree": 4, "disagree": 0}, "on_each_pair's_order": {"agree": 5, "disagree": 0, "too_close_to_tell": 1}, "mean_difference": -0.14, "mean_absolute_difference_as_percent_of_the_mean_size": 11.0, "mean_absolute_difference_in_changes_between_members_as_percent_of_their_mean_size": 22.4}, "ωB97M-V against r²SCAN+rVV10": {"on_each_member's_sign": {"agree": 3, "disagree": 0}, "on_each_pair's_order": {"agree": 2, "disagree": 0, "too_close_to_tell": 1}, "mean_difference": 0.143, "mean_absolute_difference_as_percent_of_the_mean_size": 10.9, "mean_absolute_difference_in_changes_between_members_as_percent_of_their_mean_size": 21.4}, "RPBE against r²SCAN+rVV10": {"on_each_member's_sign": {"agree": 4, "disagree": 0}, "on_each_pair's_order": {"agree": 3, "disagree": 0, "too_close_to_tell": 3}, "mean_difference": -0.123, "mean_absolute_difference_as_percent_of_the_mean_size": 17.9, "mean_absolute_difference_in_changes_between_members_as_percent_of_their_mean_size": 135.3}}}, {"quantity": "the largest rise on the whole way from the reactants to the products, any desorption included, in eV", "methods_and_checks": [{"for": ["Hf", "Zr"], "about": "Plane-wave PAW DFT on slabs in the DFT code, with no zero-point terms. A learned potential proposed the structures, r²SCAN+rVV10 converged them, and any other method is a single point on those. This sort of step hasn't been checked against measurements. Where 17 of our saddles' energies from the gas were set against experiments, mostly for small molecules on silicon and metals, r²SCAN+rVV10 was off by 0.38 eV on average (70% of their mean size), and too low in 16. On the same structures the error was 0.30 eV (55%) in rev-vdW-DF2, 0.28 eV (51%) in RPBE. RPBE has no dispersion term, so can put a state that dispersion binds, as it does a large adsorbed molecule, far too high. The methods' agreement is therefore also counted without it."}, {"for": ["Si", "Ti"], "about": "Plane-wave PAW DFT on slabs in the DFT code, with no zero-point terms. A learned potential proposed the structures, r²SCAN+rVV10 converged them, and any other method is a single point on those. This sort of step hasn't been checked against measurements. Where 17 of our saddles' energies from the gas were set against experiments, mostly for small molecules on silicon and metals, r²SCAN+rVV10 was off by 0.38 eV on average (70% of their mean size), and too low in 16. On the same structures the error was 0.30 eV (55%) in rev-vdW-DF2, 0.28 eV (51%) in RPBE. RPBE has no dispersion term, so can put a state that dispersion binds, as it does a large adsorbed molecule, far too high. The methods' agreement is therefore also counted without it. A value “on a cluster” is a hybrid's on the slab, corrected to the named method on a cluster that is cut from it, and so isn't independent of that hybrid's."}], "members": [{"member": "Hf", "r²SCAN+rVV10": 1.9, "HSE06-D3(BJ)": 2.03, "rev-vdW-DF2": 1.69, "RPBE": 1.47, "ωB97M-V": 1.93}, {"member": "Si", "r²SCAN+rVV10": 1.5, "CCSD(T) on a cluster": 1.77, "HSE06-D3(BJ)": 1.43, "rev-vdW-DF2": 1.31, "RPBE": 2.1, "ωB97M-V": 1.68}, {"member": "Ti", "r²SCAN+rVV10": 1.6, "HSE06-D3(BJ)": 1.64, "rev-vdW-DF2": 1.45, "RPBE": 1.47, "ωB97M-V on a cluster": 1.49}, {"member": "Zr", "r²SCAN+rVV10": 1.95, "HSE06-D3(BJ)": 2.08, "rev-vdW-DF2": 1.76, "RPBE": 1.46, "ωB97M-V": 1.97}], "agreement": {"margin": 0.03, "all methods but RPBE and CCSD(T) on a cluster and ωB97M-V on a cluster": {"on_each_member's_sign": {"agree": 4, "disagree": 0}, "on_each_pair's_order": {"agree": 6, "disagree": 0}}, "all methods": {"on_each_member's_sign": {"agree": 4, "disagree": 0}, "on_each_pair's_order": {"agree": 0, "disagree": 3, "too_close_to_tell": 3}}, "HSE06-D3(BJ) against r²SCAN+rVV10": {"on_each_member's_sign": {"agree": 4, "disagree": 0}, "on_each_pair's_order": {"agree": 6, "disagree": 0}, "mean_difference": 0.0575, "mean_absolute_difference_as_percent_of_the_mean_size": 5.3, "mean_absolute_difference_in_changes_between_members_as_percent_of_their_mean_size": 41.8}, "rev-vdW-DF2 against r²SCAN+rVV10": {"on_each_member's_sign": {"agree": 4, "disagree": 0}, "on_each_pair's_order": {"agree": 6, "disagree": 0}, "mean_difference": -0.185, "mean_absolute_difference_as_percent_of_the_mean_size": 10.6, "mean_absolute_difference_in_changes_between_members_as_percent_of_their_mean_size": 10.9}, "ωB97M-V against r²SCAN+rVV10": {"on_each_member's_sign": {"agree": 3, "disagree": 0}, "on_each_pair's_order": {"agree": 3, "disagree": 0}, "mean_difference": 0.0767, "mean_absolute_difference_as_percent_of_the_mean_size": 4.3, "mean_absolute_difference_in_changes_between_members_as_percent_of_their_mean_size": 35.6}, "RPBE against r²SCAN+rVV10": {"on_each_member's_sign": {"agree": 4, "disagree": 0}, "on_each_pair's_order": {"agree": 0, "disagree": 3, "too_close_to_tell": 3}, "mean_difference": -0.112, "mean_absolute_difference_as_percent_of_the_mean_size": 23.7, "mean_absolute_difference_in_changes_between_members_as_percent_of_their_mean_size": 216.4}}}, {"quantity": "the saddle's energy from the gas, in eV", "methods_and_checks": [{"for": ["Hf", "Zr"], "about": "Plane-wave PAW DFT on slabs in the DFT code, with no zero-point terms. A learned potential proposed the structures, r²SCAN+rVV10 converged them, and any other method is a single point on those. This sort of step hasn't been checked against measurements. Where 17 of our saddles' energies from the gas were set against experiments, mostly for small molecules on silicon and metals, r²SCAN+rVV10 was off by 0.38 eV on average (70% of their mean size), and too low in 16. On the same structures the error was 0.30 eV (55%) in rev-vdW-DF2, 0.28 eV (51%) in RPBE. RPBE has no dispersion term, so can put a state that dispersion binds, as it does a large adsorbed molecule, far too high. The methods' agreement is therefore also counted without it."}, {"for": ["Si", "Ti"], "about": "Plane-wave PAW DFT on slabs in the DFT code, with no zero-point terms. A learned potential proposed the structures, r²SCAN+rVV10 converged them, and any other method is a single point on those. This sort of step hasn't been checked against measurements. Where 17 of our saddles' energies from the gas were set against experiments, mostly for small molecules on silicon and metals, r²SCAN+rVV10 was off by 0.38 eV on average (70% of their mean size), and too low in 16. On the same structures the error was 0.30 eV (55%) in rev-vdW-DF2, 0.28 eV (51%) in RPBE. RPBE has no dispersion term, so can put a state that dispersion binds, as it does a large adsorbed molecule, far too high. The methods' agreement is therefore also counted without it. A value “on a cluster” is a hybrid's on the slab, corrected to the named method on a cluster that is cut from it, and so isn't independent of that hybrid's."}], "members": [{"member": "Hf", "r²SCAN+rVV10": 0.68, "HSE06-D3(BJ)": 0.44, "rev-vdW-DF2": 0.64, "RPBE": 1.47, "ωB97M-V": 0.69}, {"member": "Si", "r²SCAN+rVV10": 1.16, "CCSD(T) on a cluster": 1.34, "HSE06-D3(BJ)": 0.93, "rev-vdW-DF2": 1.02, "RPBE": 2.1, "ωB97M-V": 1.23}, {"member": "Ti", "r²SCAN+rVV10": 0.7, "HSE06-D3(BJ)": 0.43, "rev-vdW-DF2": 0.66, "RPBE": 1.47, "ωB97M-V on a cluster": 0.55}, {"member": "Zr", "r²SCAN+rVV10": 0.65, "HSE06-D3(BJ)": 0.4, "rev-vdW-DF2": 0.61, "RPBE": 1.46, "ωB97M-V": 0.66}], "agreement": {"margin": 0.03, "all methods but RPBE and CCSD(T) on a cluster and ωB97M-V on a cluster": {"on_each_member's_sign": {"agree": 4, "disagree": 0}, "on_each_pair's_order": {"agree": 3, "disagree": 0, "too_close_to_tell": 3}}, "all methods": {"on_each_member's_sign": {"agree": 4, "disagree": 0}, "on_each_pair's_order": {"agree": 3, "disagree": 0, "too_close_to_tell": 3}}, "HSE06-D3(BJ) against r²SCAN+rVV10": {"on_each_member's_sign": {"agree": 4, "disagree": 0}, "on_each_pair's_order": {"agree": 3, "disagree": 0, "too_close_to_tell": 3}, "mean_difference": -0.247, "mean_absolute_difference_as_percent_of_the_mean_size": 31.0, "mean_absolute_difference_in_changes_between_members_as_percent_of_their_mean_size": 8.4}, "rev-vdW-DF2 against r²SCAN+rVV10": {"on_each_member's_sign": {"agree": 4, "disagree": 0}, "on_each_pair's_order": {"agree": 4, "disagree": 0, "too_close_to_tell": 2}, "mean_difference": -0.065, "mean_absolute_difference_as_percent_of_the_mean_size": 8.2, "mean_absolute_difference_in_changes_between_members_as_percent_of_their_mean_size": 19.4}, "ωB97M-V against r²SCAN+rVV10": {"on_each_member's_sign": {"agree": 3, "disagree": 0}, "on_each_pair's_order": {"agree": 2, "disagree": 0, "too_close_to_tell": 1}, "mean_difference": 0.03, "mean_absolute_difference_as_percent_of_the_mean_size": 3.6, "mean_absolute_difference_in_changes_between_members_as_percent_of_their_mean_size": 11.8}, "RPBE against r²SCAN+rVV10": {"on_each_member's_sign": {"agree": 4, "disagree": 0}, "on_each_pair's_order": {"agree": 3, "disagree": 0, "too_close_to_tell": 3}, "mean_difference": 0.828, "mean_absolute_difference_as_percent_of_the_mean_size": 103.8, "mean_absolute_difference_in_changes_between_members_as_percent_of_their_mean_size": 34.2}}}, {"quantity": "the adsorption energy, in eV", "methods_and_checks": [{"for": ["Hf", "Zr"], "about": "Plane-wave PAW DFT on slabs in the DFT code, with no zero-point terms. A learned potential proposed the structures, r²SCAN+rVV10 converged them, and any other method is a single point on those. This sort of step hasn't been checked against measurements. Where 17 of our saddles' energies from the gas were set against experiments, mostly for small molecules on silicon and metals, r²SCAN+rVV10 was off by 0.38 eV on average (70% of their mean size), and too low in 16. On the same structures the error was 0.30 eV (55%) in rev-vdW-DF2, 0.28 eV (51%) in RPBE. RPBE has no dispersion term, so can put a state that dispersion binds, as it does a large adsorbed molecule, far too high. The methods' agreement is therefore also counted without it."}, {"for": ["Si", "Ti"], "about": "Plane-wave PAW DFT on slabs in the DFT code, with no zero-point terms. A learned potential proposed the structures, r²SCAN+rVV10 converged them, and any other method is a single point on those. This sort of step hasn't been checked against measurements. Where 17 of our saddles' energies from the gas were set against experiments, mostly for small molecules on silicon and metals, r²SCAN+rVV10 was off by 0.38 eV on average (70% of their mean size), and too low in 16. On the same structures the error was 0.30 eV (55%) in rev-vdW-DF2, 0.28 eV (51%) in RPBE. RPBE has no dispersion term, so can put a state that dispersion binds, as it does a large adsorbed molecule, far too high. The methods' agreement is therefore also counted without it. A value “on a cluster” is a hybrid's on the slab, corrected to the named method on a cluster that is cut from it, and so isn't independent of that hybrid's."}], "members": [{"member": "Hf", "r²SCAN+rVV10": -0.56, "HSE06-D3(BJ)": -0.79, "rev-vdW-DF2": -0.46, "RPBE": 0.51, "ωB97M-V": -0.67}, {"member": "Si", "r²SCAN+rVV10": -0.34, "CCSD(T) on a cluster": -0.43, "HSE06-D3(BJ)": -0.5, "rev-vdW-DF2": -0.29, "RPBE": 0.39, "ωB97M-V": -0.44}, {"member": "Ti", "r²SCAN+rVV10": -0.43, "HSE06-D3(BJ)": -0.64, "rev-vdW-DF2": -0.35, "RPBE": 0.5, "ωB97M-V on a cluster": -0.6}, {"member": "Zr", "r²SCAN+rVV10": -0.57, "HSE06-D3(BJ)": -0.81, "rev-vdW-DF2": -0.48, "RPBE": 0.51, "ωB97M-V": -0.69}], "agreement": {"margin": 0.03, "all methods but RPBE and CCSD(T) on a cluster and ωB97M-V on a cluster": {"on_each_member's_sign": {"agree": 4, "disagree": 0}, "on_each_pair's_order": {"agree": 5, "disagree": 0, "too_close_to_tell": 1}}, "all methods": {"on_each_member's_sign": {"agree": 0, "disagree": 4}, "on_each_pair's_order": {"agree": 0, "disagree": 3, "too_close_to_tell": 3}}, "HSE06-D3(BJ) against r²SCAN+rVV10": {"on_each_member's_sign": {"agree": 4, "disagree": 0}, "on_each_pair's_order": {"agree": 5, "disagree": 0, "too_close_to_tell": 1}, "mean_difference": -0.21, "mean_absolute_difference_as_percent_of_the_mean_size": 44.2, "mean_absolute_difference_in_changes_between_members_as_percent_of_their_mean_size": 31.7}, "rev-vdW-DF2 against r²SCAN+rVV10": {"on_each_member's_sign": {"agree": 4, "disagree": 0}, "on_each_pair's_order": {"agree": 5, "disagree": 0, "too_close_to_tell": 1}, "mean_difference": 0.08, "mean_absolute_difference_as_percent_of_the_mean_size": 16.8, "mean_absolute_difference_in_changes_between_members_as_percent_of_their_mean_size": 19.5}, "ωB97M-V against r²SCAN+rVV10": {"on_each_member's_sign": {"agree": 3, "disagree": 0}, "on_each_pair's_order": {"agree": 2, "disagree": 0, "too_close_to_tell": 1}, "mean_difference": -0.11, "mean_absolute_difference_as_percent_of_the_mean_size": 22.4, "mean_absolute_difference_in_changes_between_members_as_percent_of_their_mean_size": 8.7}, "RPBE against r²SCAN+rVV10": {"on_each_member's_sign": {"agree": 0, "disagree": 4}, "on_each_pair's_order": {"agree": 0, "disagree": 3, "too_close_to_tell": 3}, "mean_difference": 0.953, "mean_absolute_difference_as_percent_of_the_mean_size": 200.5, "mean_absolute_difference_in_changes_between_members_as_percent_of_their_mean_size": 145.1}}}, {"quantity": "the reaction energy, in eV", "methods_and_checks": [{"for": ["Hf", "Zr"], "about": "Plane-wave PAW DFT on slabs in the DFT code, with no zero-point terms. A learned potential proposed the structures, r²SCAN+rVV10 converged them, and any other method is a single point on those. This sort of step hasn't been checked against measurements. Where 17 of our saddles' energies from the gas were set against experiments, mostly for small molecules on silicon and metals, r²SCAN+rVV10 was off by 0.38 eV on average (70% of their mean size), and too low in 16. On the same structures the error was 0.30 eV (55%) in rev-vdW-DF2, 0.28 eV (51%) in RPBE. RPBE has no dispersion term, so can put a state that dispersion binds, as it does a large adsorbed molecule, far too high. The methods' agreement is therefore also counted without it."}, {"for": ["Si", "Ti"], "about": "Plane-wave PAW DFT on slabs in the DFT code, with no zero-point terms. A learned potential proposed the structures, r²SCAN+rVV10 converged them, and any other method is a single point on those. This sort of step hasn't been checked against measurements. Where 17 of our saddles' energies from the gas were set against experiments, mostly for small molecules on silicon and metals, r²SCAN+rVV10 was off by 0.38 eV on average (70% of their mean size), and too low in 16. On the same structures the error was 0.30 eV (55%) in rev-vdW-DF2, 0.28 eV (51%) in RPBE. RPBE has no dispersion term, so can put a state that dispersion binds, as it does a large adsorbed molecule, far too high. The methods' agreement is therefore also counted without it. A value “on a cluster” is a hybrid's on the slab, corrected to the named method on a cluster that is cut from it, and so isn't independent of that hybrid's."}], "members": [{"member": "Hf", "r²SCAN+rVV10": 1.34, "HSE06-D3(BJ)": 1.23, "rev-vdW-DF2": 1.23, "RPBE": 1.26, "ωB97M-V": 1.25}, {"member": "Si", "r²SCAN+rVV10": 0.08, "CCSD(T) on a cluster": 0.1, "HSE06-D3(BJ)": 0.01, "rev-vdW-DF2": -0.01, "RPBE": 0.03, "ωB97M-V": 0.09}, {"member": "Ti", "r²SCAN+rVV10": 1.17, "HSE06-D3(BJ)": 1.0, "rev-vdW-DF2": 1.09, "RPBE": 1.12, "ωB97M-V on a cluster": 0.89}, {"member": "Zr", "r²SCAN+rVV10": 1.38, "HSE06-D3(BJ)": 1.27, "rev-vdW-DF2": 1.28, "RPBE": 1.31, "ωB97M-V": 1.28}], "agreement": {"margin": 0.03, "all methods but RPBE and CCSD(T) on a cluster and ωB97M-V on a cluster": {"on_each_member's_sign": {"agree": 3, "disagree": 0, "too_close_to_tell": 1}, "on_each_pair's_order": {"agree": 5, "disagree": 0, "too_close_to_tell": 1}}, "all methods": {"on_each_member's_sign": {"agree": 3, "disagree": 0, "too_close_to_tell": 1}, "on_each_pair's_order": {"agree": 5, "disagree": 0, "too_close_to_tell": 1}}, "HSE06-D3(BJ) against r²SCAN+rVV10": {"on_each_member's_sign": {"agree": 3, "disagree": 0, "too_close_to_tell": 1}, "on_each_pair's_order": {"agree": 6, "disagree": 0}, "mean_difference": -0.115, "mean_absolute_difference_as_percent_of_the_mean_size": 11.6, "mean_absolute_difference_in_changes_between_members_as_percent_of_their_mean_size": 7.4}, "rev-vdW-DF2 against r²SCAN+rVV10": {"on_each_member's_sign": {"agree": 3, "disagree": 0, "too_close_to_tell": 1}, "on_each_pair's_order": {"agree": 6, "disagree": 0}, "mean_difference": -0.095, "mean_absolute_difference_as_percent_of_the_mean_size": 9.6, "mean_absolute_difference_in_changes_between_members_as_percent_of_their_mean_size": 2.5}, "ωB97M-V against r²SCAN+rVV10": {"on_each_member's_sign": {"agree": 3, "disagree": 0}, "on_each_pair's_order": {"agree": 2, "disagree": 0, "too_close_to_tell": 1}, "mean_difference": -0.06, "mean_absolute_difference_as_percent_of_the_mean_size": 7.1, "mean_absolute_difference_in_changes_between_members_as_percent_of_their_mean_size": 8.5}, "RPBE against r²SCAN+rVV10": {"on_each_member's_sign": {"agree": 3, "disagree": 0, "too_close_to_tell": 1}, "on_each_pair's_order": {"agree": 6, "disagree": 0}, "mean_difference": -0.0625, "mean_absolute_difference_as_percent_of_the_mean_size": 6.3, "mean_absolute_difference_in_changes_between_members_as_percent_of_their_mean_size": 2.7}}}]}